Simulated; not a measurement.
{"step": "Ni(iPr-dad)2* → Ni(CH3CH(CH3)NCHCHNC(CH3)CH3)(iPr-dad)* + H*", "covered_by": "CH3CH(CH2)CH3*, 3 in the cell, or 1.8 a nm²", "abbreviations": {"CH3CH(CH2)CH3": "isobutyl, C4H9", "iPr-dad": "1,4-diisopropyl-1,4-diazabutadiene, C8H16N2"}, "face": "NiAl(110)", "about": "Part of a network of reactions for the thermal atomic layer deposition of NiAl on itself. The slab was cut from the crystal at rev-vdW-DF2's lattice (a = 2.881 Å), and is 6.2 Å thick, with its lowest 50% of atoms held and Al and Ni outermost. In rev-vdW-DF2 it had the lowest surface energy of 8 endings of 5 low-index faces that aren't polar, each in its smallest cell, at chemical potentials midway between those of the film's equilibria with its two neighbouring solids. In rev-vdW-DF2's tests of this slab with Cl, CO and an adatom, a finer k-mesh than the energies' moved an energy of adsorption by up to 0.02 eV (1.2%), a wider cell (where the site was the same) by 0.01 eV (1.1%), and more held layers by 0.04 eV (2.9%), where the percentages are of those energies' mean size.", "method": "Plane-wave PAW DFT in our DFT code. rev-vdW-DF2 made the structures and vibrations, from starts that learned potentials proposed, and r²SCAN+rVV10, optB88-vdW and RPBE are single points on those structures. optB88-vdW is close kin to rev-vdW-DF2, so their agreement shows little. RPBE has no dispersion, so it binds large fragments too weakly, to the slab and to each other. A star marks what is adsorbed. Energies are electronic, with no zero-point energy unless they say so. PET-MAD ran with D3 dispersion. The slab is Al56Ni56, with its lowest 56 atoms held, in a cell of 1.64 nm² by 27.5 Å, with a dipole correction. Its k-mesh is 2×2 shifted for structures and 3×3 for energies, which are extrapolated from a Gaussian smearing of 0.2 eV. Each energy had a search for lower electronic states. rev-vdW-DF2's also tested for a magnet, and the other methods have spin only where it found one. In a bond or a structure the slab's atoms are marked (s) and the layer's (l), and z is from the slab's highest atom under the layer alone. Atoms count as bonded within 1.22 times the sum of their covalent radii plus 0.1 Å, and hollows of different stacking aren't told apart. Wavenumbers are with the slab held still, so by the reduced mass the stretch of a bond to one of its atoms is too low, by up to about half where that atom is much the lighter. The layer is held still too, so the stretch of a heavy atom's bond to one of its light atoms can be several times too low. The layer's copies are spectators, and whatever the equation names is added to them. Every structure has that same count, which stay whole on the slab but are arranged anew, and its energy is taken against the layer alone, as its own search arranged it, which needn't be the lowest way. What is added can squeeze the spectators into the rest of a small cell, which can cost more than on a wide face at this coverage. Only a metal atom that is added, bare or in a complex, may bond to spectators, and not if one of its ligands is their like. Any other bond to one counts as another species, and so as another step. Whether such a layer would form, or last at a process's temperature, isn't tested here. Each reactant and product is at its lowest found, in a cell of its own with the whole layer. But Ni(iPr-dad)2* was sought by landing the free molecule, so a lower form may lie behind a barrier. A path may pass through such a form, and the values still count from the given one.", "the_layer_alone_in_rev-vdW-DF2": {"copies_by_their_bonds": {"C to 1 Al": 2, "C to 1 Al and 1 Ni": 1}}, "search": "The learned potential PET-MAD began 18 scans and 40 guesses with the bonds half made, tried tops in 64 further arrangements of the spectators, and refined the lowest. DFT tried 3 of its lowest paths, and a lower one may exist. Moves between sites, of the spectators too, are taken to be faster than the step.", "known_errors": ["Against 15 barriers of small molecules on Ru, Rh, Ir and NiAl, derived from measurements (three are those of functionals that match molecular beams, one of them RPBE), the mean absolute error was 0.41 eV (46% of the mean size) in rev-vdW-DF2, 0.50 (55%) in r²SCAN+rVV10, 0.35 (39%) in optB88-vdW and 0.16 (18%) in RPBE. On average rev-vdW-DF2 put the 7 from the gas 0.56 eV (77%) too low, the 5 splittings on the surface 0.29 eV (31%) too low and the 3 recombinations 0.28 eV (22%) too high. In rev-vdW-DF2, 29 differences between them of over 0.2 eV (0.87 on average) were 58% off, and 86% had the right sign. So rev-vdW-DF2 missed our pass mark (0.2 eV and 25%, with differences under 50% off and 85% right in sign). RPBE met it. Trends between faces are barely tested. No measured case had a halogen, a precursor or a large ligand, or was on Mo or a silicide.", "In all 26 whole reactions that were checked against tabulated enthalpies (of metal halides, carbonyls and RuO₄), all four methods put the way from the gaseous precursor to the film too far uphill, by a mean 1.6 to 1.9 eV a molecule (47% to 57% of the mean size). Their spread doesn't show this error, and how it's shared among the steps is unknown.", "That check is of clean faces. Among spectators only two values were checked, water's binding among O on Ru and CO's barrier to burning among O on Rh (with 0.44 of a layer, against the measured 0.5), and the mean absolute error was 0.18 eV (20% of the mean size) in rev-vdW-DF2, 0.33 (37%) in r²SCAN+rVV10, 0.18 (21%) in optB88-vdW and 0.27 (30%) in RPBE. These are too few for a pass.", "A lower arrangement may exist. A fragment that is no step's reactant has seldom had such a start.", "Of 161 random states and tops on covered faces, a search twice as long from another seed found one lower by over 0.1 eV for 29 (18%), by 1.12 eV at most, and only a higher one for 25. It found one for 1 of the 2 that had none.", "In 14 random cases with no spin in the narrower cells, VASP's r²SCAN+rVV10 gave the saddles' heights over their two ends within 0.008 eV of this program's on average (1.0% of their mean size), and 0.04 eV at worst."], "outcome": "The top is a saddle that was converged on DFT's forces, with a negative curvature along its mode. DFT relaxations from its two sides gave the structures before and after it. Those could stop at 0.05 eV/Å, so either may be a shelf and no true minimum.", "top_above_the_reactants_eV": {"covered": {"rev-vdW-DF2": 0.84, "r²SCAN+rVV10": 0.85, "optB88-vdW": 0.77, "RPBE": 1.07, "range": "0.30 eV, 34% of their mean size (0.08 eV without RPBE)"}, "clean": {"rev-vdW-DF2": 0.88, "r²SCAN+rVV10": 0.95, "optB88-vdW": 0.98, "RPBE": 0.87}}, "top_above_the_free_molecule_eV": {"covered": {"rev-vdW-DF2": -0.35, "r²SCAN+rVV10": -0.42, "optB88-vdW": -0.82, "RPBE": 2.11, "range": "2.93 eV, 317% of their mean size (0.47 eV without RPBE)", "signs": "differ, but only by RPBE's"}, "clean": {"rev-vdW-DF2": -0.88, "r²SCAN+rVV10": -1.08, "optB88-vdW": -0.97, "RPBE": 1.69}}, "rise_of_the_top_from_the_clean_face_eV": {"rev-vdW-DF2": 0.53, "r²SCAN+rVV10": 0.65, "optB88-vdW": 0.16, "RPBE": 0.42, "range": "0.49 eV, 111% of their mean size (0.49 eV without RPBE)", "signs": "agree"}, "rates": {"about": "By transition-state theory, at kT/h over the highest in free energy of the top and the two sides, with no tunnelling, diffusion or count of equivalent paths. Where two fragments meet, a constant is per site, and is to be multiplied by both coverages. The adsorbate's atoms vibrate harmonically on a rigid slab, with imaginary modes and those under 50 cm⁻¹ raised to that, which understates the entropy of what is loosely bound. They leave out the layer's own vibrations and the entropy of its arrangements. The products apart have no energy here, so no rise to them is counted.", "°C": [200, 300, 400], "forward": {"rev-vdW-DF2_zero_point_change_to_the_top_eV": -0.18, "rev-vdW-DF2_prefactor_over_the_top_at_300_°C_per_s": "3.1e+12", "log10_rate_constant_per_s": {"rev-vdW-DF2": [5.4, 6.7, 7.6], "r²SCAN+rVV10": [5.3, 6.6, 7.6], "optB88-vdW": [6.1, 7.3, 8.1], "RPBE": [3.0, 4.7, 5.9], "range": [3.1, 2.6, 2.2], "range_without_RPBE": [0.8, 0.7, 0.5]}}, "from_the_gas": {"about": "Of an ideal gas that is trapped at every collision, and then either leaves or takes this step, on 15 sites a nm². It assumes a free way to where the path begins, which may be a ready hole in the layer, so the real chance may be orders of magnitude lower.", "collisions_per_site_and_s_at_10_Pa": [4400.0, 4000.0, 3700.0], "log10_chance_per_collision_if_the_way_in_is_free": {"rev-vdW-DF2": [-2.3, -3.0, -3.5], "r²SCAN+rVV10": [-1.5, -2.3, -2.9], "optB88-vdW": [0.0, 0.0, -0.3], "RPBE": [-28.5, -24.7, -21.9], "range": [28.5, 24.7, 21.6], "range_without_RPBE": [2.3, 3.0, 3.2]}}}, "in_rev-vdW-DF2": {"apart": {"Ni(iPr-dad)2*": "no bond to the slab"}, "along_the_path": {"before": {"eV_against_the_top_on_the_structures_mesh": -0.8, "parting_C44–H45_Å": 1.12, "bonded": "no bond to the slab"}, "top": {"eV_against_the_top_on_the_structures_mesh": 0.0, "parting_C44–H45_Å": 1.95, "bonded": "H to 1 Ni"}, "after": {"eV_against_the_top_on_the_structures_mesh": -0.16, "parting_C44–H45_Å": 3.05, "bonded": "H to 1 Ni"}}, "at_the_top": {"bonds_to_the_slab_Å": {"H45–Ni(s)": [1.55]}, "own_bonds_Å": {"C2–C6": 1.53, "C6–C8": 1.53, "Ni1–N12": 1.88, "C6–N12": 1.47, "N12–C13": 1.33, "C13–C15": 1.41, "Ni1–N17": 1.89, "C15–N17": 1.33, "N17–C18": 1.47, "C18–C20": 1.53, "C18–C24": 1.53, "C28–C32": 1.53, "C32–C34": 1.53, "Ni1–N38": 1.89, "C32–N38": 1.47, "N38–C39": 1.34, "C39–C41": 1.39, "Ni1–N43": 1.93, "C41–N43": 1.37, "N43–C44": 1.34, "C44–C46": 1.49, "C44–C50": 1.5}, "bader_charge_e": 0.01, "bader_charges_e": {"Ni1": 0.88, "C2": 0.02, "C6": 0.34, "C8": 0.01, "N12": -1.05, "C13": 0.48, "C15": 0.48, "N17": -1.05, "C18": 0.36, "C20": 0.02, "C24": 0.03, "C28": 0.02, "C32": 0.36, "C34": 0.01, "N38": -1.09, "C39": 0.48, "C41": 0.37, "N43": -1.16, "C44": 0.49, "C46": 0.01, "C50": 0.01}, "work_function_eV": {"the_layer_alone": 4.25, "with_it": 3.54}, "moment_of_the_cell_μB": 0.45, "wavenumbers_cm-1": "231i 36 38 50 51 63 65 73 76 79 90 95 106 116 126 134 149 161 172 184 197 203 229 236 247 249 251 265 268 278 291 296 304 318 323 332 366 385 395 398 408 420 450 452 482 503 509 516 544 577 580 590 617 669 679 690 749 820 828 835 852 857 867 903 903 908 919 920 924 926 943 950 968 994 1020 1043 1061 1075 1088 1100 1110 1111 1133 1136 1150 1153 1156 1171 1222 1243 1255 1264 1291 1300 1301 1322 1329 1337 1339 1341 1343 1344 1354 1359 1361 1363 1385 1397 1403 1408 1423 1427 1429 1430 1431 1433 1435 1438 1440 1445 1447 1449 1453 1456 1461 1487 1501 1535 2876 2878 2912 2915 2915 2923 2928 2933 2934 2943 2944 2979 2981 2985 2990 2995 3005 3007 3009 3013 3016 3018 3023 3023 3038 3043 3046 3068 3080 3090 3112", "to_the_nearest_spectators_Å": ["H37–H(l) 2.05", "H53–H(l) 2.13", "H35–H(l) 2.23"], "structure_Å": "Ni1 0.00 0.00 4.32; C2 -3.56 1.95 4.57; H3 -4.37 2.15 3.86; H4 -3.59 2.73 5.35; H5 -3.75 0.98 5.05; C6 -2.22 1.96 3.82; H7 -2.29 1.27 2.96; C8 -1.92 3.36 3.29; H9 -1.84 4.09 4.11; H10 -2.74 3.70 2.63; H11 -0.99 3.36 2.71; N12 -1.10 1.49 4.65; C13 -0.80 2.14 5.77; H14 -1.38 2.99 6.13; C15 0.34 1.66 6.43; H16 0.70 2.08 7.37; N17 0.94 0.63 5.83; C18 2.02 -0.11 6.50; H19 2.63 -0.54 5.69; C20 2.93 0.76 7.36; H21 3.29 1.64 6.80; H22 3.80 0.17 7.67; H23 2.43 1.11 8.28; C24 1.41 -1.27 7.29; H25 2.20 -1.90 7.73; H26 0.78 -0.89 8.11; H27 0.79 -1.90 6.64; C28 -2.69 -1.45 5.76; H29 -2.19 -2.30 6.27; H30 -2.22 -0.52 6.12; H31 -3.75 -1.45 6.05; C32 -2.53 -1.60 4.24; H33 -3.07 -0.77 3.75; C34 -3.16 -2.91 3.78; H35 -3.06 -3.04 2.69; H36 -2.72 -3.78 4.29; H37 -4.24 -2.89 4.01; N38 -1.12 -1.46 3.88; C39 -0.41 -2.50 3.44; H40 -0.87 -3.47 3.24; C41 0.96 -2.32 3.26; H42 1.61 -3.12 2.90; N43 1.39 -1.05 3.50; C44 2.64 -0.64 3.22; H45 2.39 -0.49 1.30; C46 3.76 -1.63 3.13; H47 4.62 -1.17 2.62; H48 3.51 -2.56 2.61; H49 4.09 -1.90 4.16; C50 3.03 0.78 3.44; H51 3.69 0.89 4.33; H52 3.62 1.15 2.58; H53 2.16 1.43 3.58; Ni(s) 2.60 -0.80 -0.21; H(l) -6.17 -2.27 4.27; H(l) 1.64 3.50 3.53; H(l) -2.58 -5.13 2.10"}}, "notes": ["Ni(iPr-dad)2* is bound differently on the clean face (Ni to 2 Al and 1 Ni; N to 1 Al (×2); C to 1 Ni), so the two faces' values are of unlike states.", "In RPBE the reactant lies above the free molecule at this structure, so barriers and rates from that state mean little there."], "doubts": ["The barrier to getting through the layer from the gas has no estimate here, and may be what limits this step."], "run_times": ["a search for a fragment's layers with the learned potential PET-MAD (255 atoms): 14,221 s on 16 vCPUs (Intel Xeon).", "anneals by molecular dynamics, and relaxations with a learned potential, and not DFT (151 atoms): 78 s on one shared H100.", "relaxations with a learned potential, and not DFT (151 atoms): 2 s on one shared H100.", "rev-vdW-DF2 relaxation of a slab in our DFT code, 4 runs (151 atoms): 219 to 571 s each on 16 vCPUs (AMD EPYC, Intel Xeon).", "rev-vdW-DF2 single point on a slab in our DFT code, with a search for lower electronic states, 3 runs (151 atoms): 108 to 860 s each on 16 vCPUs (AMD EPYC, Intel Xeon).", "a search for a fragment's poses with the learned potential PET-MAD (165 atoms): 1,870 s on 16 vCPUs (AMD EPYC).", "a search for a step's saddles with the learned potential PET-MAD, 2 runs (165 to 204 atoms): 2,571 to 3,337 s each on 16 vCPUs (AMD EPYC).", "a search for a fragment's poses among spectators with the learned potential PET-MAD (204 atoms): 1,563 s on 16 vCPUs (Intel Xeon).", "rev-vdW-DF2 search for a saddle and its ends in our DFT code, with the learned potential PET-MAD choosing the steps (204 atoms): 2,196 s on 16 vCPUs (AMD EPYC).", "r²SCAN+rVV10 single point on a slab in our DFT code, with a search for lower electronic states (151 atoms): 1,090 s on 16 vCPUs (Intel Xeon).", "optB88-vdW single point on a slab in our DFT code, with a search for lower electronic states (151 atoms): 321 s on 16 vCPUs (Intel Xeon).", "RPBE single point on a slab in our DFT code, with a search for lower electronic states (151 atoms): 81 s on 16 vCPUs (AMD EPYC).", "rev-vdW-DF2 single point on a slab in our DFT code, with a search for lower electronic states (204 atoms): 684 s on 32 vCPUs (AMD EPYC).", "r²SCAN+rVV10 single point on a slab in our DFT code, with a search for lower electronic states (204 atoms): 724 s on 32 vCPUs (AMD EPYC).", "optB88-vdW single point on a slab in our DFT code, with a search for lower electronic states (204 atoms): 390 s on 32 vCPUs (AMD EPYC).", "RPBE single point on a slab in our DFT code, with a search for lower electronic states (204 atoms): 258 s on 32 vCPUs (AMD EPYC).", "rev-vdW-DF2 force constants of an adsorbate by finite differences in our DFT code, 9 runs (204 atoms): 1,059 to 3,089 s each on 16 vCPUs (AMD EPYC, Intel Xeon)."]}